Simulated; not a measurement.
{"formula": "ScNiGe2", "space_group": "R-3m", "property": "Bader charges", "method": {"name": "r²SCAN, with Bader's analysis of the density", "program": "our DFT code", "known_error": "In our tests on over 100 crystals, our DFT code's and VASP's mean charges of an element differed by 0.01 e in the median, and by about 0.3 e at most, in perchlorates, where our DFT code's match a calculation with all the electrons."}, "notes": ["A Bader charge is not an oxidation state: in a salt it's usually smaller, and in an alloy it also counts how the atoms share the space.", "Our own script averages the atoms' charges, and gives any maximum of the density on a bond between two like atoms of a non-metal or metalloid to those atoms.", "Electrons between the atoms, as in an electride, count as an atom's unless the density has a maximum there."], "caution": "The crystal's structure or ground state is in some doubt; see the notes after the results.", "structure": {"cell": {"a": 3.902, "c": 14.636}, "sites": [["Sc", "3a", 0, 0, 0], ["Ni", "3b", 0, 0, 0.5], ["Ge", "6c", 0, 0, 0.2235]], "relaxed_in": "r²SCAN", "starting_structure": "a calculated one from the Alexandria database"}, "values": {"mean_charges_e": {"Sc": 1.53, "Ni": -0.39, "Ge": -0.57}, "mean_basin_volumes_Å3": {"Sc": 11.5, "Ni": 13.7, "Ge": 19.6}}, "ground_state": {"method": "r²SCAN", "program": "our DFT code", "energy_above_hull_meV_per_atom": 72, "magnetic_order": "none"}, "notes_on_the_results": {"notes": ["The remaining notes are on the crystal's structure and ground state.", "Another structure of this formula, one built by analogy with a form of LuNiGe₂, in space group Immm, lies 55 meV per atom below the crystal."]}, "run_times": {"this_property": ["Our DFT code, r²SCAN single point with Bader charges (4 atoms, 4,000 k-points): 46 s on 4 vCPUs (Intel Xeon)."]}}